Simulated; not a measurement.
{"formula": "PbS", "space_group": "Pnma", "property": "refractive index and optical absorption", "method": {"name": "r²SCAN with spin–orbit coupling, by independent particles, with the shift that would give HSE06's gap without the coupling, and without excitons, local fields or phonons", "program": "dft", "known_error": "In our tests it missed 15 measured gaps of compounds of Tl, Pb or Bi by 0.4 eV on average, mostly too low, and eight refractive indices were 4% too high."}, "notes": ["Each transition is smeared by 0.1 eV, which limits how well an onset is placed.", "Local fields would lower the index and the absorption most for light polarised perpendicular to its layers. In our tests on four layered semiconductors, that index less the one within the layers was 0.2 to 0.6 too high, so a large birefringence may be half the real one, and a small one many times too small or of the wrong sign.", "The remaining notes are on the crystal's structure and ground state.", "Without spin–orbit coupling, the gap in r²SCAN+rVV10 of a compound of Pb, Bi or Po can be far wider than the real one, as it is in PbTe and Bi₂Te₃.", "With spin–orbit coupling a gap in r²SCAN+rVV10 is usually too narrow, so it needn't be nearer the real one than the gap without."], "caution": "The crystal's structure or ground state is in some doubt; see the notes after the results.", "values": {"refractive_index_at_long_wavelengths": 3.53, "electronic_permittivity": 12.5, "refractive_index_at_589_nm": 4.42, "refractive_index_at_589_nm_by_polarisation": {"along a": 3.99, "along b": 4.76, "along c": 4.48}, "birefringence_at_long_wavelengths": 0.383, "birefringence_at_589_nm": 0.768, "abbe_number": null, "onset_of_direct_absorption_at_1_per_μm_eV": 1.46, "onset_above_band_gap_eV": 0.18, "onset_of_direct_absorption_at_10_per_μm_eV": 1.81, "direct_absorption_at_589_nm_per_μm": 20, "efficiency_of_an_ideal_solar_cell_0.5_μm_thick_by_direct_absorption_percent": 28.4}, "measured": ["Measured on PbS (NaCl type, Fm-3m): electronic permittivity 17.2 (300 K).", "Measured on PbS (cubic, Fm-3m): electronic permittivity 17.2.", "Measured on PbS (Fm-3m): electronic permittivity 17 (298 K).", "Measured on PbS (rock salt, Fm-3m): refractive index 4.1 (300 K).", "Measured on PbS (Fm-3m): refractive index 3.88 (at 413.3 nm).", "Measured on PbS (galena, Fm-3m): refractive index 4.3 (single crystal, absorbing crystal).", "Measured on PbS (Fm-3m): refractive index 3.91.", "Measured on PbS (Fm-3m): refractive index 3.91 (average index).", "Measured on PbS (Fm-3m): refractive index 3.91 (average index, visible light).", "Measured on PbS (Fm-3m): refractive index 4.2 (mean over infrared transmission region).", "Measured on PbS (Fm-3m): refractive index 4.29 (at 619.9 nm)."], "structure": {"cell": {"a": 11.773, "b": 4.202, "c": 4.236}, "sites": [["Pb", "4c", 0.1253, 0.25, 0.1369], ["S", "4c", 0.3566, 0.25, 0.0792]], "relaxed_in": "r²SCAN+rVV10", "starting_structure": "a calculated one from the Materials Project"}, "ground_state": {"method": "r²SCAN+rVV10", "program": "dft", "energy_above_hull_meV_per_atom": 14, "magnetic_order": "none"}, "notes_on_the_results": {"notes": ["Every transition is moved up by 0.25 eV, which without the coupling would make the least direct gap 1.75 eV, as in HSE06. The coupling narrows r²SCAN's least direct gap by 0.44 eV, to 1.06 eV, which the shift makes 1.31 eV. It narrows r²SCAN's band gap by 0.41 eV, and the same change turns the 1.69 eV in HSE06 into 1.28 eV.", "Some polarisation reaches 1 per μm at 1.44 eV, and at 1.53 eV all of them do, a spread of 0.08 eV. By axis, it is first reached at 1.53 eV along a, 1.45 eV along b and 1.44 eV along c.", "Up to 8 eV, the mean ε₂, smoothed, has a peak of 20 at 3.4 eV.", "Light of 589 nm lies above the direct gap, so the index there is the real part of a complex one, which we haven't tested and which can change fast with the wavelength. The mean index doesn't rise from 656 nm to 486, where it is 4.40 and 4.24, so it has no Abbe number.", "Sunlight (AM1.5G) offers 36.3 mA/cm² above the band gap of 1.28 eV, of which a film 500 nm thick on a mirror, with no reflection at its front, absorbs 31.4. With only the radiative loss of a perfect absorber with that gap, a film's efficiency would be 28.4%.", "Without the coupling, by the same functional and shift, absorption would reach 1 per μm at 1.91 eV, which is 0.22 eV above its band gap of 1.69 eV; the spread between polarisations would be 0.26 eV; at 589 nm the absorption would be 4.5 per μm and the index 4.18; a film's efficiency would be 23.3%.", "The remaining notes are on the crystal's structure and ground state.", "Started from a learned potential's guess instead, DFT relaxes the crystal into another form, with space group Fm-3m and 26.22 Å³ per atom, which is 14 meV per atom lower.", "The crystal lies 14 meV per atom above another structure of this formula, a measured one (COD 9013402) in space group Fm-3m."]}, "run_times": {"this_property": ["r²SCAN single point, 2 runs (8 atoms): 6 s (50 k-points) and 13 s (196 k-points) on 4 vCPUs (Intel Xeon).", "r²SCAN single point with band energies, 2 runs (8 atoms, 50 k-points): 6 s (bands at 20 k-points) and 17 s (bands at 91 k-points) on 4 vCPUs.", "HSE06 single point with band energies (8 atoms, 96 k-points, bands at 9 k-points): 2.1 min on 16 vCPUs (AMD EPYC).", "r²SCAN+SOC single point with band energies (8 atoms, 50 k-points, with a search for the band edges): 1.9 min on 16 vCPUs (AMD EPYC).", "r²SCAN+SOC single point with independent-particle optics (8 atoms, 50 k-points, 1,350-point k-mesh for the optics, 78 empty bands): 11 min on 16 vCPUs (AMD EPYC).", "r²SCAN single point with independent-particle optics (8 atoms, 50 k-points, 1,350-point k-mesh for the optics, 39 empty bands): 29 s on 16 vCPUs (AMD EPYC).", "r²SCAN single point with independent-particle optics (8 atoms, 80 k-points, 39 empty bands): 2.1 min on 4 vCPUs (AMD EPYC).", "Together these used 4.2 vCPU-hours."]}}